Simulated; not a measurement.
{"formula": "BaVO2(AsO4)", "space_group": "P2_1/c", "property": "spin–orbit splittings at the band edges", "method": {"name": "r²SCAN with spin–orbit coupling", "program": "dft", "known_error": "In our tests on 11 semiconductors with no atom heavier than tellurium, r²SCAN's split-off energies were typically 5% under the measured ones (in Carrier and Wei, arXiv:cond-mat/0403409), while its gaps are usually too narrow, and its spin splittings have had only one test against measurement (Sakano et al., arXiv:1205.3005)."}, "notes": ["The bands, and so the gap, were made self-consistent with spin–orbit coupling, with no atom moved.", "The crystal has an inversion, which with time reversal keeps every level twofold, so no band's spins are split.", "Coordinates of k are in the reciprocal axes of the conventional cell.", "The remaining notes are on the crystal's structure and ground state.", "In our tests on thirteen oxides of pentavalent V, the gap in r²SCAN was from 13% narrower than the measured one to 30% wider, and more often wider."], "structure": {"cell": {"a": 5.743, "b": 10.223, "c": 8.913, "beta": 90.78}, "sites": [["Ba", "4e", 0.1443, 0.1947, 0.0869], ["V", "4e", 0.3465, 0.5908, 0.0862], ["As", "4e", 0.3461, 0.6148, 0.7198], ["O", "4e", 0.1037, 0.6381, 0.1602], ["O", "4e", 0.1063, 0.5786, 0.6229], ["O", "4e", 0.2857, 0.6761, 0.8941], ["O", "4e", 0.3092, 0.0621, 0.5225], ["O", "4e", 0.4759, 0.2273, 0.8586], ["O", "4e", 0.4876, 0.0326, 0.2345]], "relaxed_in": "r²SCAN", "starting_structure": "a calculated one from the Materials Project"}, "values": {"r²SCAN_gap_without_the_coupling_eV": 3.03, "r²SCAN_gap_with_the_coupling_eV": 3.03, "valence_top_at": "zone-boundary point k = (0.5, 0.5, −0.5)", "conduction_bottom_at": "near k = (0.46, 0.04, 0.17)", "valence_spin_splitting_meV": 0, "valence_spin_splitting_coefficient_α_eV_Å": 0, "conduction_spin_splitting_meV": 0, "conduction_spin_splitting_coefficient_α_eV_Å": 0}, "ground_state": {"method": "r²SCAN", "program": "dft", "energy_above_hull_meV_per_atom": 0, "magnetic_order": "none"}, "notes_on_the_results": {"notes": ["Without the coupling, neither edge is a threefold level that lies clear of the other bands, so no split-off energy is given."]}, "run_times": {"this_property": ["r²SCAN+SOC single point with band energies (36 atoms, 24 k-points, with a search for the band edges over many further k-points): 36 s on 16 vCPUs (AMD EPYC)."]}}